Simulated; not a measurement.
{"formula": "Ge5Si11", "space_group": "Cm", "property": "point defect", "of": {"defect": "Si vacancy", "site": ["Si", "2a", 0.9959, 0, 0.4966]}, "method": {"name": "DD-RSH-CAM supercell at one k-point, with the atoms held where r²SCAN left them after a search in PBEsol, and corrected for its size", "program": "Our DFT code for the hybrid's energies, with VASP 6.6.1 for the search and the defect's orbitals, our DFT code for the band gap and the permittivities, and pydefect 0.10.1 for the correction", "known_error": "This sort of defect wasn't checked systematically, but donors' levels deeper than 0.1 eV were 0.4 eV from measured ones on average, and anion vacancies' 0.2 eV. Those checks against measurement, and any on this hybrid's levels in the notes, took its energies from VASP, and weren't repeated with our DFT code's, which are used here."}, "notes": ["Charges from +2 to −4 were calculated, in a supercell of 96 atoms whose images lie 11.7 Å apart. There, at one mean-value k-point, away from Γ, VASP relaxed 24 defect structures with PBEsol, and then, with r²SCAN, the best at each charge that the defect held. A relaxation stops, often at its first step in the second functional, once it is predicted to gain under 4 meV more in the first or 8 meV in the second, and that gain is counted. One that runs out of steps may have up to 50 meV left. The size correction (after Kumagai and Oba) uses a static permittivity of 12.6 to 12.7 by axis. Of three sites it is on the one that is lowest at a charge of 0, by 0.33 and 0.46 eV in PBEsol. Its other charges were started only there, and on another site its levels may differ. Of the 22 sites that Si has, only three were calculated.", "Each charge's spin was chosen at a k-point that splits degenerate levels, and in PBEsol unless another came close there, so a higher one may be the true one."], "caution": "Some of these results are doubtful; see the notes after them.", "structure": {"cell": {"a": 27.809, "b": 3.895, "c": 13.492, "beta": 113.83}, "sites": [["Ge", "2a", 0, 0, 0], ["Ge", "2a", 0.028, 0, 0.3565], ["Ge", "2a", 0.1241, 0, 0.4375], ["Ge", "2a", 0.4036, 0, 0.1725], ["Ge", "2a", 0.528, 0, 0.6073], ["Ge", "2a", 0.6534, 0, 0.0443], ["Ge", "2a", 0.7478, 0, 0.6263], ["Ge", "2a", 0.7795, 0, 0.4808], ["Ge", "2a", 0.8702, 0, 0.0582], ["Ge", "2a", 0.9038, 0, 0.9169], ["Si", "2a", 0.0295, 0, 0.8557], ["Si", "2a", 0.1222, 0, 0.9321], ["Si", "2a", 0.1537, 0, 0.7935], ["Si", "2a", 0.1549, 0, 0.2944], ["Si", "2a", 0.2475, 0, 0.3697], ["Si", "2a", 0.2467, 0, 0.8731], ["Si", "2a", 0.279, 0, 0.2312], ["Si", "2a", 0.2797, 0, 0.7366], ["Si", "2a", 0.372, 0, 0.3137], ["Si", "2a", 0.3721, 0, 0.8071], ["Si", "2a", 0.4039, 0, 0.6694], ["Si", "2a", 0.497, 0, 0.7498], ["Si", "2a", 0.4976, 0, 0.2463], ["Si", "2a", 0.5304, 0, 0.1109], ["Si", "2a", 0.623, 0, 0.1881], ["Si", "2a", 0.6228, 0, 0.6863], ["Si", "2a", 0.6539, 0, 0.5482], ["Si", "2a", 0.7482, 0, 0.1236], ["Si", "2a", 0.7762, 0, 0.9805], ["Si", "2a", 0.8741, 0, 0.5619], ["Si", "2a", 0.9033, 0, 0.4206], ["Si", "2a", 0.9959, 0, 0.4966]], "relaxed_in": "r²SCAN", "starting_structure": "a calculated one from the Open Quantum Materials Database"}, "values": {"host_band_gap_eV": 0.98, "stable_charges": [0, -1, -2], "further_charges_may_be_stable": true, "transition_levels": [{"charges": "0/-1", "above_valence_band_eV": 0.5, "below_conduction_band_eV": 0.48}, {"charges": "-1/-2", "above_valence_band_eV": 0.89, "below_conduction_band_eV": 0.09}]}, "ground_state": {"method": "r²SCAN", "program": "our DFT code", "energy_above_hull_meV_per_atom": 7, "magnetic_order": "none"}, "notes_on_the_results": {"notes": ["VASP then ran DD-RSH-CAM on five of the defect's structures and on the perfect cell, with the atoms held. Those are the states that were stable in r²SCAN or might become so, and the hybrid hasn't tested any other charge. The valence-band top is the perfect cell's highest level, moved by r²SCAN's step from its k-point to the true top, and the gap of 1.0 eV is DD-RSH-CAM's by our DFT code. DD-RSH-CAM's share of exact exchange falls from 100% at short range to 8% at long range, which is the inverse of the crystal's electronic permittivity, and is half way between at 0.4 Å. Our DFT code then ran each of VASP's DD-RSH-CAM supercells again, with its own PAW files, starting from VASP's spins, and sought no other spin. The hybrid's energies and forces, the potentials for its size corrections and the perfect cell's levels are all our DFT code's. VASP's runs give only the shapes and heights of the defect's orbitals, which decide whether a state counts, and the atoms' shares of the spin.", "A carrier is widely spread in the hybrid. In so small a cell its exchange with itself and the size correction then make its level too deep, so that isn't settled.", "A charge of +1 isn't counted, since its last carriers are probably the band's own, which only so small a cell holds near the defect.", "As the Fermi level rises through the gap, the defect's charge seems to go from +1 to 0, then −1, then −2. (+1/0) isn't settled, and came out 0.19 eV above the valence-band top and 0.78 eV below the conduction-band bottom. (0/−1) lies 0.50 eV above the valence-band top and 0.48 eV below the conduction-band bottom. (−1/−2) lies 0.89 eV above the valence-band top and 0.09 eV below the conduction-band bottom.", "Counting from the valence-band top, the study from r²SCAN's energies, in HSE06's gap of 1.0 eV, has (0/−1) at 0.58 eV; (−1/−2) at 0.92 eV. That puts (0/−1) 0.47 eV and (−1/−2) 0.13 eV below HSE06's conduction-band bottom.", "At a charge of 0, with two unpaired electrons and 59% of the atoms' spin on two Ge and one Si, its nearest Si (at first 2.36 Å away) moves by under 0.05 Å on average, and its 3 nearest Ge (at first 2.40 Å away) move by up to 0.3 Å inwards. At a charge of −1, with one unpaired electron and 38% of the atoms' spin on one Si, its nearest Si (at first 2.36 Å away) moves about 0.15 Å inwards, and its 3 nearest Ge (at first 2.40 Å away) move about 0.3 Å inwards. At a charge of +1, with one unpaired electron and 44% of the atoms' spin on one Ge, its nearest Si (at first 2.36 Å away) moves about 0.2 Å inwards, and its 3 nearest Ge (at first 2.40 Å away) move by up to 0.3 Å inwards. At a charge of −2, with two unpaired electrons and 46% of the atoms' spin on two Ge and one Si, its nearest Si (at first 2.36 Å away) moves about 0.2 Å inwards, and its 3 nearest Ge (at first 2.40 Å away) move about 0.35 Å inwards.", "At a charge of +1 a carrier has a wide orbital, which in so small a cell gains up to 0.12 eV too much by exchange with itself, so it may be bound that much less.", "That near the conduction-band bottom, and at so high a charge, (−1/−2) may not lie in the gap at all, given the error of the correction for the cell's size.", "In r²SCAN another spin lay about as low at a charge of −1 and −2. The hybrid wasn't run with that spin, so such a charge may be more stable than it seems here.", "The remaining notes are on the crystal's structure and ground state.", "At its size, the gap in r²SCAN is typically 20 to 40% too narrow, by our tests, and can be under half the real one."]}, "run_times": {"this_property": ["Our DFT code, r²SCAN DFPT permittivity and Born charges with their ground state (32 atoms, 80 k-points, further k-points of its own for the field's response): 6.1 min on 16 vCPUs (AMD EPYC).", "Our DFT code, RPA@r²SCAN dielectric matrix at one q-point with its ground state (32 atoms, 3 k-points, 2,788 empty bands, 100 eV screening cutoff): 10 min on 16 vCPUs (AMD EPYC).", "Our DFT code, DD-RSH-CAM single point (32 atoms, 20 k-points): 4.6 min on 32 vCPUs (AMD EPYC).", "Our DFT code, DD-RSH-CAM's screened stand-in single point with band energies (32 atoms, 20 k-points, bands at 3 k-points): 6.7 min on 32 vCPUs (AMD EPYC).", "Our DFT code, r²SCAN single point (32 atoms, 20 k-points): 22 s on 4 vCPUs (AMD EPYC).", "Our DFT code, HSE06 single point with band energies (32 atoms, 20 k-points, bands at 3 k-points): 5.2 min on 32 vCPUs (AMD EPYC).", "Our DFT code, r²SCAN single point with band energies (32 atoms, 48 k-points, bands at 4 k-points): 17 s on 16 vCPUs (AMD EPYC).", "Our DFT code, r²SCAN DFPT Γ-point phonons, permittivity and Born charges with their ground state (32 atoms, 80 k-points, further k-points of its own for the field's response): 23 min on 16 vCPUs (AMD EPYC).", "pydefect, finite-size charge corrections, 34 runs: 2 to 5 s each on 4 vCPUs, summing to 1.7 min.", "Our DFT code, DD-RSH-CAM single point of a supercell, 6 runs (1 k-point): from 2.5 min (96 atoms) to 5.7 min (95 atoms, spin-polarised) on 4 vCPUs (Intel Xeon), summing to 29 min.", "Its runs, timed or not, include those on the perfect crystal, and the semilocal search for the defect's structures."]}}